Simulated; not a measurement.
{"formula": "AgScTe2O8", "space_group": "Cmmm", "property": "lattice thermal conductivity", "of": {"temperature_K": 300}, "method": {"name": "the phonons' Boltzmann equation with three-phonon, four-phonon and isotope scattering but none by electrons, and wave-like tunnelling between branches, on forces from r²SCAN", "program": "The DFT code, phono3py 4.13 and FourPhonon 1.3, with our own scripts for the force constants", "known_error": "In our test of r²SCAN near 300 K on 44 crystals that are bonded in three dimensions, it lay typically 13% above single crystals' measured values and 50% above polycrystals', and one in ten was off by a factor of 2. None of those was a metal or a magnet, or held hydrogen."}, "notes": ["The crystal is taken as perfectly ordered, and any mixing of its elements on one kind of site, as in a solid solution, would usually lower the conductivity, and greatly if their masses differ widely.", "The conductivity is a mean over directions, for the perfect lattice as it is at 0 K, whether or not that survives to this temperature.", "The force constants were fitted to the forces in 118 randomly displaced supercells, without the long-range forces of Born charges, which need a gap.", "In r²SCAN the crystal has no gap, or one of under 0.1 eV. Heat that electrons carry, which is most of a good metal's, is left out, and so is their scattering of phonons. In our test, InAs, InSb and black phosphorus, whose calculated gaps are under 0.1 eV, came within 13% of their measured conductivities. Cu, TiC and θ-TaN came within 15% of the lattice's part in published calculations that have that scattering, but W was 4 times as high. Al was about 2 to 3.5 times as high as published even without it. TiN, HfN, TaC and NbC, which were checked for their high values, were 4 to 9 times as high as published lattice parts.", "The strongest bonds set the cubic forces' share, which says little of a loosely held atom.", "The carriers' medians are weighted by the heat that each mode carries, and that of the free path needn't be the product of the other two. These medians follow whichever modes still carry the heat, so more scattering can raise them.", "The carriers' speed along a direction is only its part that way, and the figures that name no direction are of the mean.", "Branches are counted from the lowest at each wavevector.", "The phonons' mesh has 686 wavevectors, and a listed mode's share of the heat is that of all its equivalent wavevectors together. The modes nearest Γ also stand for the longer waves that the mesh misses, so their shares, and those of the lowest frequencies, depend on the mesh.", "Tunnelling between branches is in the conductivity, and is left out of the shares of the heat and of the medians.", "The heat capacity and the diffusivity too are the vibrations' alone.", "The supercells' electrons are smeared by 0.2 eV, which weakens any anomaly that comes from the Fermi surface.", "Wavevectors q are in the reciprocal axes of the conventional cell.", "The values leave out spin–orbit coupling.", "The remaining notes are on the crystal's structure and ground state.", "The ground state's two gaps alone don't show whether spin–orbit coupling has inverted the bands.", "r²SCAN puts Cu's and Ag's filled d levels too high, so such a compound's gap is typically 0.8 to 1.5 eV too narrow, and can close."], "structure": {"cell": {"a": 6.76, "b": 7.192, "c": 6.22}, "sites": [["Ag", "2a", 0, 0, 0], ["Sc", "2d", 0, 0, 0.5], ["Te", "4l", 0, 0.5, 0.2509], ["O", "4i", 0, 0.3272, 0], ["O", "4j", 0, 0.3132, 0.5], ["O", "8o", 0.2244, 0, 0.2712]], "relaxed_in": "r²SCAN", "starting_structure": "a calculated one from the Alexandria database"}, "values": {"conductivity_W_per_m_K": 6.2, "conductivity_by_axis_W_per_m_K": {"a": 7.0, "b": 3.6, "c": 8.0}, "isotopically_pure_conductivity_W_per_m_K": 6.2, "conductivity_in_100_nm_grains_W_per_m_K": 4.8, "conductivity_by_axis_within_one_100_nm_grain_W_per_m_K": {"a": 5.2, "b": 2.9, "c": 6.3}, "frequency_below_which_heat_is_carried_in_100_nm_grains_cm-1": {"50%": 92, "90%": 252}, "percent_of_heat_by_the_lowest_three_branches_in_100_nm_grains": 51, "lattice_thermal_diffusivity_mm2_per_s": 2.4, "isochoric_heat_capacity_MJ_per_m3_K": 2.55, "heat_carriers": {"median_free_path_nm": 15, "median_speed_km_per_s": 3.0, "median_lifetime_ps": 4.8, "percent_of_heat_capacity_that_carries_half_the_heat": 2.2}, "heat_carriers_along_the_best_direction": {"median_speed_km_per_s": 2.8, "median_lifetime_ps": 3.3, "percent_of_heat_capacity_that_carries_half_the_heat": 1.5}, "heat_carriers_along_the_worst_direction": {"median_speed_km_per_s": 2.0, "median_lifetime_ps": 4.5, "percent_of_heat_capacity_that_carries_half_the_heat": 0.98}, "frequency_below_which_heat_is_carried_cm-1": {"50%": 73, "90%": 219}, "percent_of_heat_by_frequency_cm-1": {"0 to 50": 22, "50 to 100": 40, "100 to 150": 18, "150 to 200": 7, "200 to 250": 5, "250 to 300": 3, "over 300": 5}, "percent_of_heat_by_branch": {"1": 22, "2": 21, "3": 17, "4": 2, "5": 7, "6": 3, "7 to 36": 27}, "modes_that_carry_the_most_heat": [{"branch": 3, "at": "q = (0, 0, 1/7)", "equivalent_wavevectors": 2, "frequency_cm-1": 55, "speed_km_per_s": 6.8, "lifetime_ps": 27, "percent_of_heat": 3.4}, {"branch": 3, "at": "q = (1/7, 1/7, 0)", "equivalent_wavevectors": 4, "frequency_cm-1": 57, "speed_km_per_s": 6.6, "lifetime_ps": 15, "percent_of_heat": 2.7}, {"branch": 3, "at": "q = (1/7, 0, 0)", "equivalent_wavevectors": 2, "frequency_cm-1": 56, "speed_km_per_s": 7.2, "lifetime_ps": 18, "percent_of_heat": 2.3}, {"branch": 3, "at": "q = (0, 1/7, 1/7)", "equivalent_wavevectors": 4, "frequency_cm-1": 60, "speed_km_per_s": 6.1, "lifetime_ps": 14, "percent_of_heat": 2.3}, {"branch": 2, "at": "q = (1/7, 0, 1/7)", "equivalent_wavevectors": 4, "frequency_cm-1": 43, "speed_km_per_s": 3.7, "lifetime_ps": 30, "percent_of_heat": 1.8}, {"branch": 1, "at": "q = (0, 1/7, 1/7)", "equivalent_wavevectors": 4, "frequency_cm-1": 32, "speed_km_per_s": 3.5, "lifetime_ps": 31, "percent_of_heat": 1.7}, {"branch": 2, "at": "q = (0, 0, 1/7)", "equivalent_wavevectors": 2, "frequency_cm-1": 30, "speed_km_per_s": 3.8, "lifetime_ps": 36, "percent_of_heat": 1.4}, {"branch": 1, "at": "q = (1/7, 1/7, 0)", "equivalent_wavevectors": 4, "frequency_cm-1": 31, "speed_km_per_s": 3.5, "lifetime_ps": 28, "percent_of_heat": 1.4}], "heat_capacity_weighted_anharmonic_linewidth_percent_of_frequency": 2.5, "cubic_forces_at_classical_thermal_displacements_percent_of_harmonic": 16, "four_phonon_percent_of_heat_carrying_phonons_scattering": 8, "tunnelling_percent_of_conductivity": 6}, "ground_state": {"method": "r²SCAN", "program": "dft", "energy_above_hull_meV_per_atom": 97, "magnetic_order": "none"}, "notes_on_the_results": {"notes": ["The conductivity would be 9% higher without four-phonon scattering, and 1% higher in the relaxation-time approximation.", "Our own correction for the longest sound waves, which phono3py's mesh samples poorly, gives 10% of the conductivity.", "The grains' walls are taken to scatter every phonon. The conductivity in grains includes 0.37 W/(m K) of tunnelling, which was calculated again with the walls' scattering added to the modes' widths. The values by axis within one grain include tunnelling.", "Tunnelling isn't calculated again for the mean values without four-phonon scattering and with one isotope of each element, but is held at 0.37 W/(m K).", "By the fitted force constants, the lowest optical mode at Γ is 91 cm⁻¹, moving the atoms mostly along a, with 72% of its kinetic energy on Ag and 15% on O; and the lowest mode of the waves that double the cell, at q = (1, 0, 1/2), is 44 cm⁻¹, moving the atoms mostly along b, with 46% of its kinetic energy on Ag, 38% on Te and 15% on O. A mode can be low because its atoms are heavy, so these shares needn't show which atom is held most loosely.", "A separate calculation of its harmonic spectrum, by frozen waves, found no imaginary mode at its own wavevectors."]}, "run_times": {"this_property": ["Drawing of randomly displaced supercells: 2 s on 4 vCPUs (AMD EPYC).", "r²SCAN single point, 122 runs: from 11 s (48 atoms, 3×3×3 k-mesh) to 1.7 min (60 atoms, 60 k-points) on 16 vCPUs, summing to 70 min.", "phono3py and FourPhonon, phonon Boltzmann transport with three-phonon scattering and randomly sampled four-phonon processes, after a fit of force constants to given forces (12 atoms, 686 three-phonon q-points): 3.4 min on 16 vCPUs (AMD EPYC).", "Together these used 20 vCPU-hours."]}}